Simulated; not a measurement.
{"formula": "SrCo2(AsO4)2", "space_group": "R-3", "property": "lattice thermal conductivity", "of": {"temperature_K": 600}, "method": {"name": "the phonons' Boltzmann equation with three-phonon, four-phonon and isotope scattering but none by spins, and wave-like tunnelling between branches, on forces from r²SCAN+U", "program": "The DFT code, phono3py 4.13 and FourPhonon 1.3, with our own scripts for the force constants", "known_error": "In our tests near 300 K, some in PBEsol, crystals that were too anharmonic for this method or had imaginary modes came out at 0.3 to 4 times the measured value."}, "notes": ["The crystal is taken as perfectly ordered, and any mixing of its elements on one kind of site, as in a solid solution, would usually lower the conductivity, and greatly if their masses differ widely.", "The forces are those of the ferromagnetic state that was calculated, at 0 K. Heat that the spins carry is left out, and so is their scattering of phonons. That scattering would lower the lattice's part, above all where the spins are disordered. In our test at 300 K, MnF₂, MnO and MnTe, and NiO and Fe₂O₃ with a U, came out at 0.7 to 1.4 times their measured conductivities, but Cr₂O₃ at 3.4 times.", "An element's sites are numbered in the order in which the structure lists them.", "Wavevectors q are in the reciprocal axes of the conventional cell.", "The remaining notes are on the crystal's structure and ground state.", "In our tests on oxides, the gap in r²SCAN with a U missed measured ones by 0.5 eV on average, and was about as often too wide as too narrow.", "r²SCAN+U can choose the wrong magnetic order, or give one to a crystal that really has none."], "caution": "Some of these results are doubtful; see the notes after them.", "structure": {"cell": {"a": 4.996, "c": 22.101}, "sites": [["Sr", "3a", 0, 0, 0], ["Co", "6c", 0, 0, 0.1723], ["As", "6c", 0, 0, 0.4201], ["O", "6c", 0, 0, 0.3452], ["O", "18f", 0.0005, 0.3514, 0.778]], "relaxed_in": "r²SCAN+U (U = 2.3 eV on Co)", "starting_structure": "a calculated one from the Open Quantum Materials Database"}, "values": {"conductivity_W_per_m_K": null}, "ground_state": {"method": "r²SCAN+U", "program": "dft", "energy_above_hull_meV_per_atom": 19, "magnetic_order": "ferromagnetic", "kind_of_order_is_decided_in_this_method": false}, "notes_on_the_results": {"notes": ["The conductivity isn't settled, since the calculation gives its phonons a mean width of 14.1% of their frequencies, which is too wide for the method, whose limit is 8%. That width may be the method's error, since the crystal has stiff bonds, with phonons up to 921 cm⁻¹, and where such bonds swing, as in a molecular ion, this method can overstate four-phonon scattering. Without four-phonon scattering, whose calculated rates are unsure once they are so high, the mean width would be 7.0%. The fitted force constants give no imaginary phonon.", "The solution itself came to 0.96 W/(m K), as a mean over directions. That and the figures below may be far off, and count as no values. In our tests, crystals that were too anharmonic mostly came out at 0.4 to 0.9 times their measured conductivities, but CuI at 4 times. The force constants were fitted to the forces in 108 randomly displaced supercells, with Born charges found by perturbation theory with PBEsol+U, on the crystal as relaxed in that, with a U of 3.32 eV on Co.", "By direction, the solution came to 1.01 W/(m K) in the plane of a and b, and 0.85 along c.", "The heat capacity is 3.10 MJ/(m³ K). In displacements as large as classical thermal motion's, the cubic forces are 23% of the harmonic ones. The strongest bonds set that figure, which says little of a loosely held atom. Over all the modes, most of which carry little heat, the phonons' widths are on average 14.1% of their frequencies, and would be 7.0% without four-phonon scattering. Four-phonon collisions make 32% of the scattering of those that carry the heat.", "Half of the heat is carried by phonons below 149 cm⁻¹, and nine tenths below 429, in a spectrum that reaches 921 and whose widest gap runs from 486 to 732. Half is carried by free paths of over 0.45 nm, in modes that hold 9.1% of the heat capacity. Half is carried by phonons that are faster than 1.8 km/s, and half by those that live longer than 0.30 ps. These medians follow whichever modes still carry the heat, so more scattering can raise them.", "By frequency, in steps of 100 cm⁻¹ from zero, the shares of the heat are 37, 28, 15, 9, 7, 0, 0 and 3%, with 2% above 800. By branch, counted from the lowest at each wavevector, the first 6 carry 12, 13, 3, 3, 6 and 5%, and the other 33 together 57%.", "These are the 8 modes with the largest shares of the heat on this mesh of 729 wavevectors, each with its number of equivalent wavevectors, its frequency, speed and lifetime, and their joint share: branch 2 at q = (1/9, 0, 0), ×6, 27 cm⁻¹, 3.0 km/s, 3.0 ps, 3.3%; branch 1 at q = (1/9, 0, 0), ×6, 24 cm⁻¹, 2.8 km/s, 3.2 ps, 3.0%; branch 1 at q = (0, 1/9, 1/3), ×6, 24 cm⁻¹, 2.4 km/s, 5.2 ps, 2.8%; branch 2 at q = (0, 1/9, 1/3), ×6, 28 cm⁻¹, 2.6 km/s, 3.2 ps, 2.1%; branch 2 at q = (1/9, 0, 1/3), ×6, 32 cm⁻¹, 3.1 km/s, 1.8 ps, 1.6%; branch 1 at q = (1/9, 0, 1/3), ×6, 26 cm⁻¹, 2.5 km/s, 2.2 ps, 1.3%; branch 5 at q = (0, 1/9, 1), ×6, 73 cm⁻¹, 3.7 km/s, 1.2 ps, 1.1%; branch 2 at q = (0, 0, 1/3), ×2, 14 cm⁻¹, 2.8 km/s, 6.7 ps, 1.1%. The modes nearest Γ also stand for the longer waves that the mesh misses, so their shares, and those of the lowest frequencies, depend on the mesh. The four-phonon rates are sampled at random, so the lifetime and share of a mode that is scattered mostly that way can be far off.", "It would be 38% higher without four-phonon scattering, the same with one isotope of each element, and the same by relaxation times. Tunnelling between modes gives 61% of it, or 0.59 W/(m K), which is left out of the shares of the heat above. Our own correction for the longest sound waves, which phono3py's mesh samples poorly, gives 3% of the conductivity. In grains of 100 nm, whose walls scatter every phonon, it is 0.95 W/(m K), or 99% as much. That includes 0.59 W/(m K) of tunnelling, which was calculated again with the walls' scattering added to the modes' widths. Of the heat in those grains, tunnelling aside, half is carried below 152 cm⁻¹ and nine tenths below 431, and the lowest three branches carry 27%. With tunnelling, the conductivity within such a grain is 1.00 W/(m K) along a, 1.00 along b and 0.84 along c. Tunnelling isn't calculated again for the mean values without four-phonon scattering and with one isotope of each element, but is held at 0.59 W/(m K).", "By the fitted force constants, the lowest optical mode at Γ is 59 cm⁻¹, moving the atoms mostly perpendicular to c, with 77% of its kinetic energy on Sr and 14% on O (11% on O1); and the lowest mode of the waves that double the cell, at q = (0, 0, 3/2), is 50 cm⁻¹, moving the atoms mostly perpendicular to c, with 94% of its kinetic energy on Sr. A mode can be low because its atoms are heavy, so these shares needn't show which atom is held most loosely.", "At 600 K its phonons are strongly damped. Heat then also shifts their frequencies, which is left out, and can change the value by a third or more. The widths and the four-phonon share may be too high, and the conductivity too low, since the crystal has stiff bonds, with phonons up to 921 cm⁻¹, and where such bonds swing, as in a molecular ion, this method can overstate four-phonon scattering.", "A separate calculation of its harmonic spectrum, by frozen waves, found no imaginary mode at its own wavevectors.", "The remaining notes are on the crystal's structure and ground state.", "The crystal lies 19 meV per atom above another structure of this formula, one from the Materials Project in space group P-1.", "The magnetic order is undecided, since the lowest states are too close to rank with confidence.", "The gap depends on the order: in r²SCAN+U and on the same k-points, another state, with opposed spins and no net moment, has a gap that is 0.09 eV wider."]}, "run_times": {"this_property": ["Drawing of randomly displaced supercells: 2 s on 4 vCPUs (Intel Xeon).", "r²SCAN+U single point, 108 runs (spin-polarised): from 9 s (39 atoms, 2×2×2 k-mesh) to 1.7 min (65 atoms, 6 k-points) on 16 vCPUs, summing to 48 min.", "r²SCAN+U single point, 4 runs (39 atoms, 6 k-points, spin-polarised): 48 to 90 s each on 4 vCPUs (Intel Xeon), summing to 4.6 min.", "PBEsol+U single point, 5 runs (13 atoms, spin-polarised): from 9 s (64 k-points) to 42 s (256 k-points) on 4 vCPUs (Intel Xeon), summing to 90 s.", "PBEsol+U search for the lowest filling of the orbitals, 2 runs (13 atoms, 25 k-points, spin-polarised, light settings): 10 to 54 s each on 4 vCPUs (Intel Xeon).", "PBEsol+U relaxation (13 atoms, 64 k-points, spin-polarised, 5 steps): 15 s on 4 vCPUs (Intel Xeon).", "PBEsol+U single point with band energies (13 atoms, 256 k-points, bands at 79 k-points, spin-polarised): 16 s on 16 vCPUs (Intel Xeon).", "PBEsol+U single point with band energies (13 atoms, 256 k-points, bands at 22 k-points, spin-polarised): 33 s on 4 vCPUs (Intel Xeon).", "PBEsol+U DFPT permittivity and Born charges with their ground state (13 atoms, 108 k-points, further k-points of its own for the field's response, spin-polarised): 39 s on 16 vCPUs (AMD EPYC).", "phono3py and FourPhonon, phonon Boltzmann transport with three-phonon scattering and randomly sampled four-phonon processes, after a fit of force constants to given forces (13 atoms, 729 three-phonon q-points): 5.3 min on 16 vCPUs (Intel Xeon).", "Together these used 15 vCPU-hours."]}}